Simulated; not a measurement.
{"material": "amorphous Si₇₇K₁₄Mg₉ oxide", "nominal_atomic_percent": {"K": 5.19, "Mg": 3.33, "O": 62.96, "Si": 28.52}, "how_its_cells_were_made": "The learned potential PET-MAD-S 1.6 cooled 6 melts of about 101 atoms (starting temperature 3900 to 4500 K) at 86 to 99 K/ps, with its pressure corrected to DFT's, to 45% of their starting temperature, and then to 300 K in a few ps. VASP, in r²SCAN+rVV10 without spin, then relaxed each glass's atoms and volume at 0 K. Springs kept the hot anions from pairing. So fast a quench leaves more disorder than a real glass has, and the composition may really crystallise or unmix.", "cell": "Number 6 of 6. One cell's values scatter about the glass's.", "atoms_in_the_cell": {"K": 6, "Mg": 3, "O": 64, "Si": 29}, "structure": {"method": "A learned potential's quench, last relaxed in r²SCAN+rVV10 by our DFT code.", "cubic_cell_side_angstrom": 11.497, "positions_angstrom": {"K": [[0.34, 0.83, 0.05], [7.21, 9.57, 2.0], [7.87, 0.41, 5.47], [1.3, 6.56, 2.74], [4.46, 8.32, 8.39], [7.26, 4.66, 7.17]], "Mg": [[1.6, 2.73, 2.39], [7.17, 8.92, 6.74], [10.21, 2.96, 5.66]], "O": [[4.65, 3.55, 5.32], [5.79, 5.87, 10.13], [7.96, 0.89, 2.43], [9.45, 6.9, 4.66], [5.45, 0.71, 2.19], [0.94, 7.83, 10.92], [10.75, 9.15, 5.08], [9.96, 8.17, 9.84], [5.72, 1.69, 7.02], [10.25, 4.4, 0.02], [9.16, 4.44, 2.42], [9.7, 1.78, 4.17], [6.74, 3.19, 2.48], [2.52, 4.91, 4.52], [0.32, 10.12, 9.87], [8.99, 5.69, 9.49], [0.61, 3.24, 5.51], [1.49, 0.13, 8.09], [3.18, 11.11, 2.88], [2.11, 3.82, 9.49], [1.94, 2.73, 0.45], [3.29, 10.42, 6.62], [2.05, 4.92, 7.03], [10.55, 7.36, 6.98], [3.14, 1.63, 6.6], [6.42, 10.61, 7.39], [8.61, 2.11, 9.86], [4.82, 1.0, 4.69], [10.82, 10.06, 7.5], [0.34, 5.92, 5.26], [5.31, 7.75, 3.39], [10.53, 3.49, 9.03], [10.09, 11.24, 2.31], [2.5, 6.41, 9.17], [0.05, 5.76, 9.69], [4.51, 5.24, 3.06], [1.49, 10.75, 4.81], [1.35, 8.7, 6.54], [6.32, 3.36, 9.59], [4.16, 3.99, 11.04], [7.34, 4.94, 0.57], [4.33, 4.64, 8.42], [3.37, 2.83, 3.11], [3.24, 8.71, 4.65], [0.27, 4.16, 2.27], [7.03, 5.76, 3.05], [10.66, 0.8, 9.01], [7.7, 7.41, 10.95], [9.22, 2.08, 7.16], [10.07, 2.22, 1.48], [0.93, 0.97, 2.74], [9.63, 4.8, 6.25], [8.1, 9.2, 4.98], [7.77, 7.78, 8.26], [5.36, 10.17, 3.94], [0.81, 9.82, 2.5], [1.98, 5.43, 0.04], [4.17, 0.2, 8.56], [6.78, 1.87, 0.25], [5.64, 6.82, 1.1], [9.73, 8.72, 2.81], [5.49, 8.28, 6.0], [10.63, 9.41, 0.54], [6.47, 0.74, 9.44]], "Si": [[0.05, 11.04, 8.55], [5.57, 6.36, 2.68], [2.51, 3.9, 11.1], [11.23, 8.78, 6.58], [6.7, 1.7, 1.84], [9.4, 8.5, 4.42], [5.74, 0.36, 8.06], [10.32, 6.15, 5.83], [5.13, 4.42, 9.83], [11.18, 8.84, 10.64], [7.05, 2.03, 10.18], [1.32, 4.63, 5.59], [10.41, 3.83, 1.55], [2.31, 9.62, 5.61], [6.66, 6.27, 11.44], [1.36, 6.37, 10.36], [4.9, 8.73, 4.61], [2.7, 4.91, 8.44], [4.63, 0.05, 3.42], [9.72, 2.12, 8.66], [1.57, 11.13, 3.22], [10.73, 9.8, 2.1], [7.59, 4.54, 2.14], [10.29, 4.79, 9.95], [9.57, 1.23, 2.7], [2.96, 0.26, 7.48], [4.56, 2.03, 5.9], [8.6, 7.3, 9.52], [3.79, 4.07, 3.97]]}}, "density": {"method": "The volume that VASP's r²SCAN+rVV10 gave after the learned potential's quench.", "known_error": "It was 4% from the measured density (root mean square) in 45 oxide glasses and dense films.", "g_per_cm3": 2.34}, "thermal_conductivity": {"method": "Calculated by the harmonic theory of Allen and Feldman, in r²SCAN+rVV10 without spin, by our plane-wave PAW DFT code. That relaxed the cell's atoms again at its volume, to 0.003 eV/Å, and found its force constants by perturbation theory, at 500 eV and Γ. They were interpolated to 4×4×4 wavevectors, with the long-ranged forces of the Born charges. A mode's diffusivity sums its couplings to the others by the heat flux, and we gave that sum's delta function a Gaussian's standard deviation of 1.4 meV, which is four spacings of the lower half of the modes. The modes have Bose–Einstein statistics, and the structure is frozen at every temperature. Anharmonicity, the long free paths of sound waves, any electrons' heat and a film's interfaces are left out.", "known_error": "It usually reads low, and it failed its check on films. For about 55 bulk oxide glasses at room temperature, it gave a median 0.8 of the measured value, and 0.65 to 1.1 for eight in ten. About a quarter of those were measured as diffusivities, which we multiplied by our own heat capacities. For 19 oxide and nitride films the median was 0.8 too, but that range was 0.5 to 1.6, and it predicted the changes between one laboratory's films no better than assuming none. In–Zn and In–Ga–Zn oxides read 0.45 to 0.75, and no oxide of Hf or Zr could be checked. Other temperatures are nearly unchecked, and the cold values can be much lower still, as Si₃N₄'s was at 100 K.", "at_300_k_w_per_m_k": 0.859, "along_x_y_and_z_at_300_k_w_per_m_k": [0.865, 0.872, 0.842], "by_temperature_w_per_m_k": {"100 K": 0.455, "150 K": 0.615, "200 K": 0.724, "250 K": 0.802, "300 K": 0.859, "400 K": 0.938, "500 K": 0.988, "600 K": 1.02}}, "dielectric_response": {"method": "Perturbation theory in r²SCAN+rVV10 by our DFT code, on a shifted 2×2×2 mesh, with the ions' part from the harmonic modes at Γ. One soft mode can dominate that part in a cell.", "known_error": "These weren't themselves checked against measurements. In 356 oxide cells both constants were a median 2% above those of a method in VASP, whose static constant erred by about 25% against measured oxides. That one was 1.6 to 1.8 times too high for five of nine films with much La or Zr, and only 0.4 to 0.6 of the four highest measured constants, those of Nb₂O₅, SrTa₂O₆, LaLuO₃ and a bismuth borate.", "electronic_dielectric_constant": 2.22, "static_dielectric_constant": 6.37, "mean_born_charges_e": {"K": 1.19, "Mg": 1.95, "O": -1.62, "Si": 3.12}}, "run_times": ["r²SCAN+rVV10 relaxation, perturbation theory with a field and Allen–Feldman sums in our DFT code (102 atoms): 513 s on 16 vCPUs (AMD EPYC)."]}